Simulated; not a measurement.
{"formula": "TiPdSn", "space_group": "F-43m", "property": "dielectric response", "method": {"name": "r²SCAN perturbation theory, at 0 K", "program": "dft"}, "notes": ["In our tests on crystals that have gaps under 1.5 eV and no Pb or Bi, the electronic permittivity was up to 40% off.", "The indices and the reflectance, at normal incidence, hold well below the gap and above the vibrations, and the polarisability is by Clausius and Mossotti's relation.", "The listed frequencies are harmonic, at Γ and transverse, with each degenerate set given once. Stability away from Γ wasn't calculated.", "The static permittivity is for a cell that keeps its shape, so it leaves out any part from a piezoelectric strain.", "The values leave out spin–orbit coupling.", "The remaining notes are on the crystal's structure and ground state.", "In an intermetallic compound, boride, carbide or silicide of a transition metal, the gap in r²SCAN can be too wide as well as too narrow."], "caution": "Some of these results are doubtful; see the notes after them.", "values": {"static_permittivity": 27.3, "electronic_permittivity": 21.7, "ionic_permittivity": 5.59, "refractive_index": 4.66, "principal_refractive_indices": [4.658, 4.658, 4.658], "birefringence": 0.0, "reflectance_below_the_gap": 0.418, "electronic_polarisability_Å3_per_formula_unit": 12.2, "static_permittivity_tensor": [[27.3, 0, 0], [0, 27.3, 0], [0, 0, 27.3]], "electronic_permittivity_tensor": [[21.7, 0, 0], [0, 21.7, 0], [0, 0, 21.7]], "born_charges_e": [{"site": "Ti", "mean": 2.82}, {"site": "Pd", "mean": -3.83}, {"site": "Sn", "mean": 1.01}], "infrared_active_frequencies_cm-1": [191, 218], "permittivity_that_each_adds": [0.29, 5.3], "other_optical_frequencies_cm-1": [], "highest_polar_longitudinal_frequency_cm-1": 243}, "structure": {"cell": {"a": 6.17}, "sites": [["Ti", "4a", 0, 0, 0], ["Pd", "4c", 0.25, 0.25, 0.25], ["Sn", "4b", 0.5, 0.5, 0.5]], "relaxed_in": "r²SCAN", "starting_structure": "a calculated one from the Materials Project"}, "ground_state": {"method": "r²SCAN", "program": "dft", "energy_above_hull_meV_per_atom": 0, "magnetic_order": "none"}, "notes_on_the_results": {"notes": ["The k-mesh may be coarse for the vibrations. It wasn't refined further, since a small error in their forces would change the static permittivity by under 4%.", "The least direct gap is only 1.29 eV in r²SCAN, whose gaps are usually too narrow, so the electronic permittivity and the figures that grow with it may be too large. In our tests r²SCAN's ε∞ was 7% above measurement in GaAs, but 29% in Cu₂O, whose band edge has d states.", "Of the 5.59 that the ions add to the mean permittivity, 5.30 comes from the vibration at 218 cm⁻¹ (kinetic energy 68% Ti and 32% Pd). The lowest vibration that adds 0.1 or more is at 191 cm⁻¹ (56% Sn, 29% Pd and 15% Ti), and adds 0.29. The polar vibrations' mean frequency, weighted by what each adds and taken over inverse squares, is 216 cm⁻¹.", "The lowest optical vibration's kinetic energy is 56% Sn, 29% Pd and 15% Ti, and the highest one's 68% Ti and 32% Pd."], "on_the_method": {"known_error": "In our tests against measurements, in r²SCAN, electronic permittivities over 5, in transition metals' compounds, were typically 16% too high (12 crystals), and static ones from 20 to 40 were 16% off (20, mostly measured at room temperature)."}}, "run_times": {"this_property": ["r²SCAN DFPT Γ-point phonons, permittivity and Born charges with their ground state (3 atoms, 7×7×7 k-mesh, further k-points of its own for the field's response): 11 s on 4 vCPUs (Intel Xeon 6975P-C)."]}}